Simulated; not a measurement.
{"subject": "Diffusion of one Co adatom on monolayer 1T-HfSe₂", "series": ["Adatoms on monolayer 1T-HfSe₂, in which the adatom changes", "Co adatoms on free-standing monolayers, in which the monolayer changes"], "substrate": "The cell has Hf₁₆Se₃₂ and one adatom, in 15.02 × 15.02 Å at 60°, and is 18.6 Å high. The sheet is free-standing, with no atom held, and its unstrained r²SCAN+rVV10 lattice constant is 3.755 Å. The clean slab was relaxed in each semilocal method, also from one random shake, which found nothing lower by over 0.02 eV.", "method": {"r²SCAN+rVV10": "Plane-wave PAW in the DFT code, with a cutoff of 510 eV (the middle of a smooth one), 2 × 2 k-points centred on Γ, Gaussian smearing of 0.01 eV extrapolated to zero, and a dipole correction. Spin is collinear, with a free moment. Each site and saddle is converged to 0.03 eV/Å on DFT's own forces, and each saddle's DFT curvature along its path is negative or nearly zero, unless a doubt says otherwise. Forces had an SCF tolerance of 1e-6 eV an atom, which is looser than the default. Each energy had the default, and the program's search for lower electronic states.", "rev-vdW-DF2": "Converged in the same way at its own lattice constant (-0.1%), with a cutoff of 420 eV. Its points began at r²SCAN+rVV10's, and it had no search of its own for other sites or paths.", "PBEsol": "Converged in the same way at its own lattice constant (-1.2%), with a cutoff of 420 eV. Its points began at r²SCAN+rVV10's, and it had no search of its own for other sites or paths.", "HSE06+D3(BJ)": "Single points on r²SCAN+rVV10's structures, at 420 eV, with the search for lower electronic states. D3 has its published weights, under which its coefficients can jump along a path, so the barriers are HSE06's without it. Only each route's highest saddle was repeated.", "search": "The learned potential PET-OMat-S v1.0.0, corrected to this case's 38 r²SCAN+rVV10 points, proposed the structures. From 8 unlike places it found 2 sites and traced 2 paths between sites. Exchange with the surface's atoms isn't covered. Every energy here is DFT's, but which sites a saddle joins, and the stability of each point in other directions, rest on that corrected potential.", "left_out": "The energies have no zero-point or thermal part, and no spin–orbit coupling. The cell is neutral, and the surface has no defects but those named."}, "known_errors": ["Against 87 measured barriers on flat faces, mostly of metals, r²SCAN+rVV10's median error is 26% (0.08 eV), more often too high than too low, which misses our mark of 20%. Between cases that share an adatom or a substrate and differ by over 0.1 eV, it has the right order in 169 of 186 pairs, with a mean error of 47% of the mean difference. The measurements have errors too, and those of different laboratories sometimes differ severalfold. Only 9 of them aren't on metals (Ge(001), Si(001), TiO2(110), graphene), and there the median error is 31% (0.09 eV), or 26% in PBEsol.", "Against 26 measured adsorption energies of metal atoms, nearly all on metals, r²SCAN+rVV10's median error is 26% (0.53 eV; always guessing the measured median gives 15%), and it binds too strongly in 21. That misses our mark of 10%.", "A harder search from other starts, begun on another potential, was made for 10 random cases of this sort. It changed 1 of 8 barriers by over 0.03 eV (+0.03 eV), and 1 more had a value in only one of the searches. Rearranged structures are only met by chance, and it met one over 0.1 eV below the usual search's lowest in none of those cases. In one its lowest site was 0.4 eV (15%) higher.", "In 5 random cases on sheets, a wider cell changed barriers by a mean of 0.01 eV (2% of their mean size) and at most 0.02 eV, and adsorption energies by a mean of 0.03 eV (1% of their mean size) and at most 0.08 eV. In 1 case the larger cell gave no barrier."], "meanings": "An adsorption energy is from the clean slab and the free atom, and is negative where the atom binds. A barrier for hopping is the highest saddle on the lowest route that was found from the adatom's lowest site to a copy of it, less that site's energy. A structure counts as rearranged, and not as a site, if an atom of the slab has left its place, or if the adatom lies over 2 Å below where it would touch the slab from above (by covalent radii).", "doubts": ["Some of these results are doubtful; see the notes after them."], "energies_eV": {"barrier for hopping, in the easiest direction": {"r²SCAN+rVV10": 0.763, "rev-vdW-DF2": 0.903, "PBEsol": 1.064, "HSE06": 0.453}, "adsorption energy": {"r²SCAN+rVV10": -3.313, "rev-vdW-DF2": -3.783, "PBEsol": -4.617, "HSE06+D3(BJ)": -2.488}}, "agreement_between_methods": ["The barrier for hopping spans 0.611 eV among these 4 methods, or 77% of their mean size.", "The adsorption energy spans 2.129 eV among these 4 methods, or 60% of their mean size.", "They agree on the sign of each energy that more than one of them gives."], "rates_per_second": {"about": "At 25, 100, 250 and 400 °C, for crossing one copy of that saddle from the site that its barrier counts from, by transition-state theory with no tunnelling or recrossing. Every method takes r²SCAN+rVV10's prefactors, which treat the adatom alone, on a held slab, as a quantum harmonic oscillator. The prefactors haven't been checked against measurements, and an error of 0.1 eV in a barrier changes a rate 49-fold at 25 °C and 5.6-fold at 400 °C.", "hopping, in the easiest direction": {"prefactor": "4.9e12, 4.9e12, 4.9e12, 4.9e12 (from vibrations of 4.2, 6.4 and 6.9 THz at the site, and 4.7 and 8.3 THz across the saddle)", "r²SCAN+rVV10": "6.2e-1, 2.4e2, 2.2e5, 9.4e6", "rev-vdW-DF2": "2.7e-3, 3.1e0, 9.7e3, 8.4e5", "PBEsol": "5.1e-6, 2.1e-2, 2.7e2, 5.2e4", "HSE06": "1.1e5, 3.7e6, 2.1e8, 2.0e9", "fastest_over_slowest": "2.1e10, 1.8e8, 7.7e5, 3.8e4"}}, "routes_in_r²SCAN+rVV10": {"barrier for hopping, in the easiest direction": "Routes of this height span the whole plane. On the corrected potential one of them has 2 moves, of 2.2 and 2.2 Å, and advances by (3.8, 0.0) Å."}, "sites_and_saddles_in_r²SCAN+rVV10": {"lowest site": {"place": "the site above a chalcogen of the lower plane", "nearest_neighbours_A": "2 Se at 2.30, 1 Se at 2.31, 1 Hf at 2.78, 2 Hf at 2.79", "height_over_the_clean_slab's_outermost_atom_A": 0.29, "most_displaced_atom_of_the_slab": "Se, by 0.16 Å", "adatom's_Bader_charge_e": 0.18, "adatom's_Hirshfeld_moment_muB": 1.37, "cell's_moment_muB": 1.0, "highest_filled_and_lowest_empty_level_at_the_sampled_k_points_from_the_vacuum_eV": {"r²SCAN+rVV10": [-5.22, -4.87], "HSE06+D3(BJ)": [-4.81, -4.67]}, "atoms_around_the_adatom_A": "Co 0.00 0.00 0.00; Se -0.01 2.29 -0.19; Se 1.98 -1.16 -0.19; Se -1.99 -1.15 -0.20; Hf 1.82 1.05 -1.82; Hf -1.85 1.06 -1.79; Hf -0.01 -2.13 -1.79; Se -0.02 -0.01 -3.45"}, "saddle of the hop": {"energy_over_the_lowest_site_eV": 0.763, "place": "1.1 Å from the site above Hf", "nearest_neighbours_A": "2 Se at 2.26, 1 Hf at 2.66", "height_over_the_clean_slab's_outermost_atom_A": 0.81, "most_displaced_atom_of_the_slab": "Se, by 0.25 Å", "adatom's_Bader_charge_e": 0.49, "adatom's_Hirshfeld_moment_muB": 1.93, "cell's_moment_muB": 2.49, "adatom's_rough_share_of_the_motion_along_the_path": 0.92, "atoms_around_the_adatom_A": "Co 0.00 0.00 0.00; Se 2.12 0.04 -0.77; Se -2.12 0.04 -0.77; Hf 0.00 -1.11 -2.42; Se 0.00 3.19 -0.77; Se 0.00 -3.19 -0.77; Hf 1.90 2.21 -2.39; Hf -1.90 2.21 -2.39; Se 0.00 1.09 -3.89"}, "other site 1": {"energy_over_the_lowest_site_eV": 0.213, "place": "the site above Hf", "nearest_neighbours_A": "3 Se at 2.36, 1 Hf at 2.56", "height_over_the_clean_slab's_outermost_atom_A": 0.8, "most_displaced_atom_of_the_slab": "Hf, by 0.20 Å", "adatom's_Bader_charge_e": 0.5, "adatom's_Hirshfeld_moment_muB": 1.89, "cell's_moment_muB": 2.5, "atoms_around_the_adatom_A": "Co 0.00 0.00 0.00; Se 1.92 1.11 -0.79; Se 0.00 -2.22 -0.79; Se -1.92 1.11 -0.80; Hf 0.00 0.00 -2.56; Se 3.74 -2.16 -0.79; Se 0.00 4.32 -0.79; Se -3.74 -2.16 -0.79"}}, "clean_surface": {"band_edges_on_a_Γ_centred_3x3_mesh_from_the_vacuum_eV": {"r²SCAN+rVV10": [-5.9, -4.94], "HSE06+D3(BJ)": [-6.1, -4.78]}, "the_same_at_the_k_points_of_the_adatom's_runs,_which_can_miss_the_edges": {"r²SCAN+rVV10": [-5.9, -4.95], "HSE06+D3(BJ)": [-6.1, -4.78]}}, "free_atom": {"moment_muB": {"r²SCAN+rVV10": 3.0, "rev-vdW-DF2": 3.0, "PBEsol": 3.0, "HSE06+D3(BJ)": 3.0}}, "notes_on_the_results": {"doubts": ["In r²SCAN+rVV10 the saddle of the hop and other site 1 have partly filled or nearly touching levels, so the energy and moment there may depend on the cell and the k-mesh, and no polaron was sought.", "For the saddle of the hop, the program warned in HSE06+D3(BJ) of excitonic instability.", "For the saddle of the hop, the program warned in HSE06+D3(BJ) that the state's uneven filling of the k-points may be an artefact of exact exchange.", "In HSE06+D3(BJ) the saddle of the hop has partly filled or nearly touching levels, so the energy and moment there may depend on the cell and the k-mesh, and no polaron was sought.", "In r²SCAN+rVV10 the spin differs between a site and its saddle. The barrier assumes that it changes freely, and a crossing of the two states elsewhere on the path could lie higher.", "The methods give the adatom unlike spins at its lowest site, with 1.4 μB in r²SCAN+rVV10, 1.0 μB in rev-vdW-DF2, 0.9 μB in PBEsol and 2.0 μB in HSE06+D3(BJ)."]}, "run_times": ["r²SCAN+rVV10 scan of a sheet's lattice constant in the DFT code (3 atoms): 20 s on 8 vCPUs (AMD EPYC).", "r²SCAN+rVV10 relaxation of a clean slab (48 atoms): 264 s on 16 vCPUs (AMD EPYC).", "search for sites and paths on the learned potential PET-OMat-S v1.0.0 (49 atoms): 43 s on 8 vCPUs (Intel Xeon).", "r²SCAN+rVV10 single points that steer the search in the DFT code, 4 runs (49 atoms): 16 to 34 s each on one H100.", "search for sites and paths on the learned potential PET-OMat-S v1.0.0, corrected to the DFT points so far, 3 runs (49 atoms): 68 to 102 s each on 8 vCPUs (AMD EPYC, Intel Xeon).", "r²SCAN+rVV10 points that settle a minimum, and its search for lower states, in the DFT code, 3 runs (49 atoms): 31 to 119 s each on one H100.", "r²SCAN+rVV10 points that settle a saddle, and its search for lower states, in the DFT code (49 atoms): 75 s on one H100.", "r²SCAN+rVV10 single point of a clean slab, with the search for lower states, in the DFT code (48 atoms): 345 s on 16 vCPUs (AMD EPYC).", "r²SCAN+rVV10 states of a free atom in the DFT code (1 atoms): 152 s on 8 vCPUs (AMD EPYC).", "r²SCAN+rVV10 single point of a clean slab, for its band edges, in the DFT code (48 atoms): 9 s on one H200.", "r²SCAN+rVV10 single points for the adatom's vibrations in the DFT code, 2 runs (49 atoms): 34 to 40 s each on one H100.", "rev-vdW-DF2 scan of a sheet's lattice constant in the DFT code (3 atoms): 25 s on 8 vCPUs (AMD EPYC).", "rev-vdW-DF2 relaxation of a clean slab, 2 runs (48 atoms): 17 to 152 s each on 16 vCPUs (AMD EPYC).", "rev-vdW-DF2 single point of a clean slab, with the search for lower states, in the DFT code (48 atoms): 123 s on 16 vCPUs (AMD EPYC).", "rev-vdW-DF2 states of a free atom in the DFT code (1 atoms): 109 s on 8 vCPUs (AMD EPYC).", "rev-vdW-DF2 points that settle a saddle, and its search for lower states, in the DFT code (49 atoms): 66 s on one H100.", "rev-vdW-DF2 points that settle a minimum, and its search for lower states, in the DFT code, 2 runs (49 atoms): 42 to 46 s each on one H100.", "PBEsol scan of a sheet's lattice constant in the DFT code (3 atoms): 18 s on 8 vCPUs (AMD EPYC).", "PBEsol relaxation of a clean slab, 2 runs (48 atoms): 10 to 121 s each on 16 vCPUs (AMD EPYC).", "PBEsol single point of a clean slab, with the search for lower states, in the DFT code (48 atoms): 105 s on 16 vCPUs (AMD EPYC).", "PBEsol states of a free atom in the DFT code (1 atoms): 26 s on 8 vCPUs (AMD EPYC).", "PBEsol points that settle a saddle, and its search for lower states, in the DFT code (49 atoms): 56 s on one H100.", "PBEsol points that settle a minimum, and its search for lower states, in the DFT code, 2 runs (49 atoms): 32 s each on one H100.", "HSE06+D3(BJ) single point of a clean slab, with the search for lower states, in the DFT code (48 atoms): 45 s on one H200.", "HSE06+D3(BJ) states of a free atom in the DFT code (1 atoms): 49 s on 8 vCPUs (AMD EPYC).", "HSE06+D3(BJ) single point of a clean slab, for its band edges, in the DFT code (48 atoms): 15 s on one H200.", "HSE06+D3(BJ) single points, with the search for lower states, in the DFT code (49 atoms): 197 s on one H100."]}